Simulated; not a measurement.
{"formula": "RbAgTiCl6", "space_group": "P312", "property": "relaxed structure and formation energy", "method": {"name": "r²SCAN+rVV10", "program": "dft"}, "notes": ["The hull is built from a list of measured and predicted phases of these elements, in the same method. Most of those were relaxed by a learned potential and then loosely by DFT, which in a few left the potential's cell as it was.", "In our tests the cohesive energies of 22 transition metals missed by 0.4 eV per atom on average, and a compound carries its elements' errors in proportion.", "Our list of phases has no other structure of this formula, so none was compared.", "r²SCAN+rVV10 puts Cu's and Ag's filled d levels too high, so such a compound's gap is typically 1 to 2 eV too narrow, and can close."], "values": {"formation_energy_eV_per_atom": -1.705, "energy_above_hull_meV_per_atom": 68, "cohesive_energy_eV_per_atom": 3.57, "band_gap_eV": 1.36, "gap_is_direct": false, "least_direct_gap_eV": 1.39, "density_g_per_cm3": 2.85, "volume_Å3_per_atom": 29.43, "magnetic_order": "none", "dimensions_of_bonding": 3, "is_polar": false, "nearest_neighbours_Å": {"Ti–Cl": 2.35, "Ag–Cl": 2.72, "Rb–Cl": 3.22}, "neighbours": {"Rb": "6 Cl at 3.22 Å [RbCl₆ octahedron, angles 86 to 100°]", "Ag": "6 Cl at 2.72 Å [AgCl₆ octahedron, angles 73 to 97°]", "Ti": "6 Cl at 2.35 Å [TiCl₆ octahedron, angles 87 to 95°]", "Cl": "1 Ti at 2.35 Å, 1 Ag at 2.72 Å (Ti–Cl–Ag 100°) and 1 Rb at 3.22 Å"}, "shortest_distances_of_other_pairs_Å": {"Ag–Ti": 3.9}, "lowest_mixture_of_other_formulas": [{"formula": "Rb2TiCl6", "space_group": "Fm-3m", "share_of_atoms": 0.5, "formation_energy_eV_per_atom": -2.192, "structure_is_from": "the Materials Project"}, {"formula": "TiCl4", "space_group": "C2/c", "share_of_atoms": 0.278, "formation_energy_eV_per_atom": -1.897, "structure_is_by_analogy": true}, {"formula": "AgCl", "space_group": "Fm-3m", "share_of_atoms": 0.222, "formation_energy_eV_per_atom": -0.673, "structure_is_from": "the Materials Project"}], "energy_above_that_mixture_meV_per_atom": 68}, "structure": {"cell": {"a": 6.76, "c": 6.693}, "sites": [["Rb", "1a", 0, 0, 0], ["Ag", "1d", "1/3", "2/3", 0.5], ["Ti", "1f", "2/3", "1/3", 0.5], ["Cl", "6l", 0.3953, 0.0405, 0.7053]], "relaxed_in": "r²SCAN+rVV10", "before_relaxation": {"source": "a calculated one from the Alexandria database", "space_group": "C2", "cell": {"a": 6.794, "b": 12.232, "c": 6.922, "beta": 92.49}, "sites": [["Rb", "2a", 0, 0, 0], ["Ag", "2b", 0, 0.3454, 0.5], ["Ti", "2b", 0, 0.6731, 0.5], ["Cl", "4c", 0.1385, 0.536, 0.3136], ["Cl", "4c", 0.1663, 0.8103, 0.3129], ["Cl", "4c", 0.2315, 0.1896, 0.2775]]}}, "notes_on_the_results": {"notes": ["DFT reaches this structure both by itself and after a learned potential has taken the relaxation's first steps. No distortion of lower symmetry was looked for, except any that an order of spins or orbitals brings, so the crystal may be unstable against one.", "The crystal's relaxation began in space group C2 with 9 atoms in the primitive cell, and ended within 0.03 Å of the higher symmetry of space group P312.", "Through its 6 Cl, Ag shares edges with 3 Ti. Through its 6 Cl, Ti shares edges with 3 Ag. That count leaves out Rb.", "The formation energy is relative to bcc Rb, fcc Ag, ω-Ti (lower in r²SCAN+rVV10 than its usual form) and Cl₂ molecules.", "The TiCl₄ in the mixture lies 12 meV per atom below a measured form, which is in space group P2_1/c (COD 2201249).", "No moments survive from a start with parallel spins.", "The band gap is indirect, from a point near k = (0, 0, 0.33) to Γ. The least direct gap lies at a point near k = (0, 0, 0.08). Here k is in the reciprocal axes of the conventional cell."], "on_the_method": {"known_error": "On compounds with a large volume per atom in our tests, it missed measured formation enthalpies by 0.06 eV per atom and volumes by 1.7% on average. Its competing phases and elements may have used any of our builds. Put on one zero, their energies agreed within 0.13 meV per atom in nine of ten, but about one magnetic run in fifty ended in another state."}}, "run_times": {"relaxation_and_ground_state": ["The learned potential PET-MAD, first guess at the structure, which DFT may not use (9 atoms): 14 s on 4 vCPUs (AMD EPYC).", "r²SCAN+rVV10 single point, 2 runs (9 atoms, 36 k-points, spin-polarised): 12 s each on 4 vCPUs (AMD EPYC).", "r²SCAN+rVV10 relaxation, 2 runs (9 atoms): 9 s (36 k-points, 7 steps) and 17 s (144 k-points, 2 steps) on 16 vCPUs.", "r²SCAN+rVV10 relaxation, 2 runs (9 atoms): 19 s (32 k-points, 3 steps) and 23 s (3×3×3 k-mesh, 7 steps) on 4 vCPUs (Intel Xeon).", "r²SCAN+rVV10 single point with band energies (9 atoms, 32 k-points, bands at 79 k-points): 5 s on 16 vCPUs (AMD EPYC).", "r²SCAN+rVV10 single point with band energies, 2 runs (9 atoms, 32 k-points): 24 s (bands at 16 k-points) and 24 s (bands at 11 k-points) on 4 vCPUs (Intel Xeon).", "Together these used 17 vCPU-minutes."]}}